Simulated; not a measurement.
{"formula": "Cs2TcBr5Cl", "space_group": "I4mm", "property": "relaxed structure and formation energy", "method": {"name": "r²SCAN+rVV10", "program": "dft"}, "notes": ["A learned potential took the relaxation's first steps, and DFT finished it. No distortion of lower symmetry was looked for, except any that an order of spins or orbitals brings, so the crystal may be unstable against one.", "The hull is built from a list of measured and predicted phases of these elements, in the same method. Most of those were relaxed by a learned potential and then loosely by DFT, which in a few left the potential's cell as it was.", "In our tests the cohesive energies of 22 transition metals missed by 0.4 eV per atom on average, and a compound carries its elements' errors in proportion.", "The density takes Tc's mass number as 98.", "A label such as Br1 counts that element's sites, in the structure's order.", "The formation energy is relative to bcc Cs, hcp Tc, solid Br₂ and Cl₂ molecules.", "Our list of phases has no other structure of this formula, so none was compared.", "Technetium has no stable isotope, so this crystal is radioactive.", "Its gap is called direct or indirect in the zone of the magnetic cell, which is twice as large as the crystal's primitive cell and folds its bands.", "Without a U, the gap in r²SCAN+rVV10 of a compound with moments on an open d shell can be several times too narrow.", "r²SCAN+rVV10 can choose the wrong magnetic order, or give one to a crystal that really has none."], "structure": {"cell": {"a": 7.454, "c": 10.611}, "sites": [["Cs", "4b", 0, 0.5, 0], ["Tc", "2a", 0, 0, 0.2489], ["Br", "2a", 0, 0, 0.4866], ["Br", "8c", 0.2396, 0.2396, 0.2497], ["Cl", "2a", 0, 0, 0.0254]], "relaxed_in": "r²SCAN+rVV10", "before_relaxation": {"source": "a calculated one from the Alexandria database", "space_group": "I4mm", "cell": {"a": 7.743, "c": 11.075}, "sites": [["Cs", "4b", 0, 0.5, 0], ["Tc", "2a", 0, 0, 0.2492], ["Br", "2a", 0, 0, 0.4789], ["Br", "8c", 0.2323, 0.2323, 0.2498], ["Cl", "2a", 0, 0, 0.0343]]}}, "values": {"formation_energy_eV_per_atom": -1.436, "energy_above_hull_meV_per_atom": 2, "cohesive_energy_eV_per_atom": 3.32, "band_gap_eV": 1.95, "gap_is_direct": true, "least_direct_gap_eV": 1.95, "density_g_per_cm3": 4.5, "volume_Å3_per_atom": 32.76, "magnetic_order": "antiferromagnetic", "kind_of_order_is_decided_in_this_method": true, "net_moment_μB_per_formula_unit": 0.0, "dimensions_of_bonding": 3, "is_polar": true, "nearest_neighbours_Å": {"Tc–Cl": 2.37, "Tc–Br": 2.52, "Cs–Br": 3.73}, "neighbours": {"Cs": "10 Br (2 at 3.73 and 8 at 3.74 Å) and 2 Cl at 3.74 Å [CsBr₁₀Cl₂ cuboctahedron]", "Tc": "1 Cl at 2.37 Å and 5 Br (1 at 2.52 and 4 at 2.53 Å) [TcClBr₅ octahedron]", "Br1": "1 Tc at 2.52 Å and 4 Cs at 3.73 Å", "Br2": "1 Tc at 2.53 Å and 4 Cs at 3.74 Å", "Cl": "1 Tc at 2.37 Å and 4 Cs at 3.74 Å"}, "lowest_mixture_of_other_formulas": [{"formula": "Cs2TcBr6", "space_group": "Fm-3m", "share_of_atoms": 0.833, "formation_energy_eV_per_atom": -1.366, "structure_is_by_analogy": true}, {"formula": "Cs2TcCl6", "space_group": "Fm-3m", "share_of_atoms": 0.167, "formation_energy_eV_per_atom": -1.794, "structure_is_from": "the Materials Project"}], "energy_above_that_mixture_meV_per_atom": 2}, "notes_on_the_results": {"on_the_method": {"known_error": "On compounds with a large volume per atom in our tests, it missed measured formation enthalpies by 0.06 eV per atom and volumes by 1.7% on average. Its competing phases and elements may have used any of our builds. Put on one zero, their energies agreed within 0.13 meV per atom in nine of ten, but about one magnetic run in fifty ended in another state."}}, "run_times": {"relaxation_and_ground_state": ["The learned potential PET-MAD, first guess at the structure, which DFT may not use (9 atoms): 12 s on 4 vCPUs (AMD EPYC).", "r²SCAN+rVV10 single point, 8 runs: from 4 s (9 atoms, 3×3×3 k-mesh, light settings) to 37 s (9 atoms, 128 k-points, spin-polarised) on 4 vCPUs, summing to 91 s.", "r²SCAN+rVV10 single point, 3 runs (18 atoms, spin-polarised): from 14 s (32 k-points, light settings) to 29 s (64 k-points) on 16 vCPUs (Intel Xeon), summing to 57 s.", "r²SCAN+rVV10 relaxation (9 atoms, 3×3×3 k-mesh, spin-polarised, 5 steps): 9 s on 4 vCPUs (AMD EPYC).", "r²SCAN+rVV10 single point with band energies, 2 runs (18 atoms, 64 k-points, spin-polarised): 32 s (bands at 19 k-points) and 62 s (bands at 42 k-points) on 16 vCPUs (Intel Xeon).", "Together these used 48 vCPU-minutes."]}}